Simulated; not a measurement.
{"formula": "Fe3N", "space_group": "C222_1", "property": "electric field gradients and quadrupole couplings", "method": {"name": "r²SCAN", "program": "dft", "known_error": "In our tests on 74 crystals, none a known magnet or with a U, 83 quadrupole couplings lay typically 10% from the measured ones, but small ones can be far off, and in four salts with nearly degenerate d orbitals Fe's Mössbauer splittings were mostly 1.6 to 3 times too large."}, "notes": ["The gradients are for atoms at rest. Vzz is the tensor's principal value of largest size. A coupling is the size of eQVzz/h, for the isotope's tabulated quadrupole moment Q (Stone, IAEA, INDC(NDS)-0833, 2021). A site's number counts its element's sites in the structure's order.", "The gradients are those of the magnetic state, whose order, uneven filling of the orbitals or slight distortion can give a site a gradient or an asymmetry that the structure's symmetry forbids. Where it makes a site's atoms differ, the largest is given. An NQR line leaves out the hyperfine field of that order, which would split it.", "The remaining notes are on the crystal's structure and ground state.", "r²SCAN can give a metal moments that are too large, or that the real one lacks, and can choose the wrong order."], "caution": "Some of these results are doubtful; see the notes after them.", "structure": {"cell": {"a": 4.787, "b": 8.03, "c": 4.36}, "sites": [["Fe", "4a", 0.159, 0, 0], ["Fe", "8c", 0.1556, 0.3469, 0.0134], ["N", "4b", 0, 0.8215, 0.25]], "relaxed_in": "r²SCAN", "starting_structure": "a measured one from the Crystallography Open Database"}, "values": {"sites": {"Fe1": {"Vzz_1e21_V_per_m2": 4.61, "asymmetry": 0.47}, "Fe2": {"Vzz_1e21_V_per_m2": -2.95, "asymmetry": 0.6}, "N": {"Vzz_1e21_V_per_m2": -1.45, "asymmetry": 0.25, "Vzz_axis": "at 45° to its shortest bond (to Fe)", "isotope": "14N", "quadrupole_coupling_size_MHz": 0.716, "highest_NQR_line_MHz": 0.582}}}, "ground_state": {"method": "r²SCAN", "program": "dft", "energy_above_hull_meV_per_atom": 76, "magnetic_order": "antiferromagnetic"}, "notes_on_the_results": {"notes": ["By Löwdin's projections, N's p orbital along the axis of Vzz holds 1.51 electrons, and the two across it 1.45 each on average. These counts move charge from anions to cations, so they compare only between sites with like neighbours, and to about 0.03 electron. So small an imbalance says little about the gradient.", "At Fe1 and Fe2, a coarser mesh of k-points may change the gradient by up to a quarter, or by 0.04 × 10²¹ V/m² where it is small.", "The remaining notes are on the crystal's structure and ground state.", "The crystal's relaxation began in space group P6_322 with 8 atoms in the primitive cell, and didn't keep that symmetry.", "Against the structure on which the magnetic orders were first compared, the lowest one's relaxation strains the crystal by up to 2.3% and shifts atoms by up to 0.10 Å."]}, "run_times": {"this_property": ["r²SCAN single point with electric field gradients, 2 runs (16 atoms, spin-polarised): 43 s (540 k-points) and 77 s (1,100 k-points) on 16 vCPUs (AMD EPYC).", "r²SCAN single point (16 atoms, 540 k-points, spin-polarised): 53 s on 16 vCPUs (AMD EPYC).", "Together these used 46 vCPU-minutes."]}}